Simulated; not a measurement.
{"step": "N2H4* + O* → NH2NH* + OH*", "covered_by": "O*, 12 in the cell, or 10.7 a nm²", "face": "Mo(110)", "about": "Part of a network of reactions for the thermal atomic layer deposition of Mo on itself. The slab was cut from the crystal at rev-vdW-DF2's lattice (a = 3.149 Å), and is 6.7 Å thick, with its lowest 50% of atoms held. In rev-vdW-DF2's tests of this slab with Cl, CO and an adatom, a finer k-mesh than the energies' moved an energy of adsorption by up to 0.03 eV (1.5%), a wider cell (where the site was the same) by 0.02 eV (0.8%), and more held layers by 0.02 eV (0.9%), where the percentages are of those energies' mean size. ", "method": "Plane-wave PAW DFT in our DFT code. rev-vdW-DF2 made the structures and vibrations, from starts that learned potentials proposed, and r²SCAN+rVV10, optB88-vdW and RPBE are single points on those structures. optB88-vdW is close kin to rev-vdW-DF2, so their agreement shows little. RPBE has no dispersion, so it binds large fragments too weakly, to the slab and to each other. A star marks what is adsorbed. Energies are electronic, with no zero-point energy unless they say so. PET-MAD ran with D3 dispersion. The slab is Mo64, with its lowest 32 atoms held, in a cell of 1.12 nm² by 22.5 Å, with a dipole correction. Its k-mesh is 2×2 shifted for structures and 3×3 for energies, which are extrapolated from a Gaussian smearing of 0.2 eV. Each energy had a search for lower electronic states. rev-vdW-DF2's also tested for a magnet, and the other methods have spin only where it found one. In a bond or a structure the slab's atoms are marked (s) and the layer's (l), and z is from the slab's highest atom under the layer alone. Atoms count as bonded within 1.22 times the sum of their covalent radii plus 0.1 Å, and hollows of different stacking aren't told apart. Wavenumbers are with the slab held still, so by the reduced mass the stretch of a bond to one of its atoms is too low, by up to about half where that atom is much the lighter. The layer is held still too, so the stretch of a heavy atom's bond to one of its light atoms can be several times too low. The layer's copies are spectators, and whatever the equation names is added to them. Every structure has that same count, which stay whole on the slab but are arranged anew, and its energy is taken against the layer alone, as its own search arranged it, which needn't be the lowest way. What is added can squeeze the spectators into the rest of a small cell, which can cost more than on a wide face at this coverage. Only a metal atom that is added, bare or in a complex, may bond to spectators, and not if one of its ligands is their like. Any other bond to one counts as another species, and so as another step. Whether such a layer would form, or last at a process's temperature, isn't tested here. Each reactant and product is at its lowest found, in a cell of its own with the whole layer.", "the_layer_alone_in_rev-vdW-DF2": {"copies_by_their_bonds": {"O to 3 Mo": 11, "O to 4 Mo": 1}}, "search": "The learned potential PET-MAD began 18 scans and 40 guesses with the bonds half made, tried tops in 64 further arrangements of the spectators, and refined the lowest. DFT tried 3 of its lowest paths, and a lower one may exist. Moves between sites, of the spectators too, are taken to be faster than the step.", "known_errors": ["Against 15 barriers of small molecules on Ru, Rh, Ir and NiAl, derived from measurements (three are those of functionals that match molecular beams, one of them RPBE), the mean absolute error was 0.41 eV (46% of the mean size) in rev-vdW-DF2, 0.50 (55%) in r²SCAN+rVV10, 0.35 (39%) in optB88-vdW and 0.16 (18%) in RPBE. On average rev-vdW-DF2 put the 7 from the gas 0.56 eV (77%) too low, the 5 splittings on the surface 0.29 eV (31%) too low and the 3 recombinations 0.28 eV (22%) too high. In rev-vdW-DF2, 29 differences between them of over 0.2 eV (0.87 on average) were 58% off, and 86% had the right sign. So rev-vdW-DF2 missed our pass mark (0.2 eV and 25%, with differences under 50% off and 85% right in sign). RPBE met it. Trends between faces are barely tested. No measured case had a halogen, a precursor or a large ligand, or was on Mo or a silicide.", "That check is of clean faces. Among spectators only two values were checked, water's binding among O on Ru and CO's barrier to burning among O on Rh (with 0.44 of a layer, against the measured 0.5), and the mean absolute error was 0.18 eV (20% of the mean size) in rev-vdW-DF2, 0.33 (37%) in r²SCAN+rVV10, 0.18 (21%) in optB88-vdW and 0.27 (30%) in RPBE. These are too few for a pass.", "A lower arrangement may exist. A fragment that is no step's reactant has seldom had such a start.", "Of 161 random states and tops on covered faces, a search twice as long from another seed found one lower by over 0.1 eV for 29 (18%), by 1.12 eV at most, and only a higher one for 25. It found one for 1 of the 2 that had none.", "In 14 random cases with no spin in the narrower cells, VASP's r²SCAN+rVV10 gave the saddles' heights over their two ends within 0.008 eV of this program's on average (1.0% of their mean size), and 0.04 eV at worst."], "outcome": "The top is a saddle that was converged on DFT's forces, with a negative curvature along its mode. DFT relaxations from its two sides gave the structures before and after it. Those could stop at 0.05 eV/Å, so either may be a shelf and no true minimum.", "top_above_the_reactants_eV": {"covered": {"r²SCAN+rVV10": 1.33, "optB88-vdW": 1.27, "RPBE": 1.6}, "clean": {"rev-vdW-DF2": 0.69, "r²SCAN+rVV10": 0.74, "optB88-vdW": 0.7, "RPBE": 0.72}}, "top_above_the_products_eV": {"covered": {"rev-vdW-DF2": 1.57, "r²SCAN+rVV10": 1.63, "optB88-vdW": 1.52, "RPBE": 1.69, "range": "0.17 eV, 11% of their mean size (0.11 eV without RPBE)"}, "clean": {"rev-vdW-DF2": 0.82, "r²SCAN+rVV10": 0.9, "optB88-vdW": 0.83, "RPBE": 0.73}}, "reaction_energy_eV": {"covered": {"rev-vdW-DF2": -0.26, "r²SCAN+rVV10": -0.3, "optB88-vdW": -0.25, "RPBE": -0.1, "range": "0.20 eV, 88% of their mean size (0.05 eV without RPBE)", "signs": "agree"}, "clean": {"rev-vdW-DF2": -0.13, "r²SCAN+rVV10": -0.17, "optB88-vdW": -0.13, "RPBE": -0.02}}, "rise_of_the_top_from_the_clean_face_eV": {"r²SCAN+rVV10": 0.84, "optB88-vdW": 0.85, "RPBE": 1.35, "signs": "agree"}, "rates": {"about": "By transition-state theory, at kT/h over the highest in free energy of the top and the two sides, with no tunnelling, diffusion or count of equivalent paths. Where two fragments meet, a constant is per site, and is to be multiplied by both coverages. The adsorbate's atoms vibrate harmonically on a rigid slab, with imaginary modes and those under 50 cm⁻¹ raised to that, which understates the entropy of what is loosely bound. They leave out the layer's own vibrations and the entropy of its arrangements.", "°C": [200, 300, 400], "forward": {"rev-vdW-DF2_zero_point_change_to_the_top_eV": -0.13, "rev-vdW-DF2_prefactor_over_the_top_at_300_°C_per_s": "3.1e+12", "log10_rate_constant_per_s": {"rev-vdW-DF2": [0.0, 2.2, 3.7], "r²SCAN+rVV10": [-0.3, 1.9, 3.5], "optB88-vdW": [0.4, 2.5, 4.0], "RPBE": [-3.1, -0.4, 1.6], "range": [3.5, 2.9, 2.4], "range_without_RPBE": [0.7, 0.6, 0.5]}}, "backward": {"rev-vdW-DF2_zero_point_change_to_the_top_eV": -0.1, "rev-vdW-DF2_prefactor_over_the_top_at_300_°C_per_s": "6.8e+12", "log10_rate_constant_per_s": {"rev-vdW-DF2": [-2.9, -0.1, 1.8], "r²SCAN+rVV10": [-3.5, -0.7, 1.4], "optB88-vdW": [-2.3, 0.3, 2.2], "RPBE": [-4.2, -1.2, 0.9], "range": [1.9, 1.5], "range_without_RPBE": [1.2, 1.0, 0.8]}}}, "in_rev-vdW-DF2": {"apart": {"N2H4*": "N to 1 Mo (×2)", "O*": "O to 3 Mo", "NH2NH*": "N to 2 Mo; N to 1 Mo", "OH*": "O to 3 Mo"}, "along_the_path": {"before": {"eV_against_the_top_on_the_structures_mesh": -0.81, "parting_N1–H2_Å": 1.03, "forming_H2–O7_Å": 2.19, "bonded": "N to 1 Mo (×2); O to 3 Mo"}, "top": {"eV_against_the_top_on_the_structures_mesh": 0.0, "parting_N1–H2_Å": 1.58, "forming_H2–O7_Å": 1.09, "bonded": "N to 1 Mo (×2); O to 3 Mo"}, "after": {"eV_against_the_top_on_the_structures_mesh": -0.74, "parting_N1–H2_Å": 2.87, "forming_H2–O7_Å": 0.98, "bonded": "N to 2 Mo; N to 1 Mo; O to 3 Mo"}}, "at_the_top": {"bonds_to_the_slab_Å": {"N1–Mo(s)": [2.22], "N4–Mo(s)": [2.28], "O7–Mo(s)": [2.1, 2.13, 2.22]}, "own_bonds_Å": {"N1–H3": 1.03, "N1–N4": 1.45, "N4–H5": 1.03, "N4–H6": 1.03, "H2–O7": 1.09}, "bader_charge_e": -0.87, "bader_charges_e": {"N1": -0.74, "H2": 0.58, "H3": 0.36, "N4": -0.73, "H5": 0.4, "H6": 0.39, "O7": -1.12}, "work_function_eV": {"the_layer_alone": 5.94, "with_it": 4.97}, "wavenumbers_cm-1": "375i 195 250 256 357 387 445 490 633 667 759 935 1097 1156 1225 1330 1552 1838 3283 3291 3372", "to_the_nearest_spectators_Å": ["H5–O(l) 2.31", "N1–O(l) 2.52", "N4–O(l) 2.58"], "structure_Å": "N1 0.00 0.00 2.04; H2 1.57 0.13 1.88; H3 -0.21 -0.55 2.89; N4 -0.72 1.26 2.09; H5 -0.10 2.00 2.45; H6 -1.56 1.20 2.68; O7 2.45 0.17 1.24; Mo(s) -0.63 -1.09 0.22; Mo(s) -1.51 1.43 -0.04; Mo(s) 4.09 0.92 -0.05; Mo(s) 2.26 -1.42 -0.16; Mo(s) 1.30 1.19 -0.20; O(l) 1.60 2.75 1.07; O(l) 0.83 -2.17 1.07; O(l) -2.44 -0.25 0.91"}}, "run_times": ["a search for a fragment's layers with the learned potential PET-MAD (89 atoms): 1,288 s on 16 vCPUs (AMD EPYC).", "anneals by molecular dynamics, and relaxations with a learned potential, and not DFT (76 atoms): 125 s on one shared H100.", "relaxations with a learned potential, and not DFT (76 atoms): 2 s on one shared H100.", "rev-vdW-DF2 relaxation of a slab in our DFT code, 5 runs (76 atoms): 40 to 99 s each on 16 vCPUs (AMD EPYC, Intel Xeon).", "rev-vdW-DF2 single point on a slab in our DFT code, with a search for lower electronic states, 3 runs (76 to 83 atoms): 17 to 804 s each on 16 vCPUs (AMD EPYC, Intel Xeon).", "a search for a fragment's poses with the learned potential PET-MAD (70 atoms): 176 s on 16 vCPUs (AMD EPYC).", "a search for a step's saddles with the learned potential PET-MAD, 2 runs (71 to 83 atoms): 411 to 794 s each on 16 vCPUs (AMD EPYC).", "a search for a fragment's poses among spectators with the learned potential PET-MAD (82 atoms): 344 s on 16 vCPUs (Intel Xeon).", "rev-vdW-DF2 search for a saddle and its ends in our DFT code, with the learned potential PET-MAD choosing the steps (83 atoms): 744 s on 16 vCPUs (AMD EPYC).", "r²SCAN+rVV10 single point on a slab in our DFT code, with a search for lower electronic states, 2 runs (76 to 83 atoms): 117 to 230 s each on 16 vCPUs (AMD EPYC).", "optB88-vdW single point on a slab in our DFT code, with a search for lower electronic states, 2 runs (76 to 83 atoms): 35 to 51 s each on 16 vCPUs (AMD EPYC).", "RPBE single point on a slab in our DFT code, with a search for lower electronic states, 2 runs (76 to 83 atoms): 31 to 47 s each on 16 vCPUs (AMD EPYC).", "rev-vdW-DF2 force constants of an adsorbate by finite differences in our DFT code, 2 runs (83 atoms): 489 to 537 s each on 16 vCPUs (AMD EPYC, Intel Xeon)."]}